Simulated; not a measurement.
{"formula": "Hf4AuAlC2", "space_group": "P-6m2", "property": "relaxed structure and formation energy", "method": {"name": "r²SCAN", "program": "dft", "known_error": "On alloys and other crystals with few anions or none in our tests, it missed measured formation enthalpies by 0.05 eV per atom and volumes by 1.5% on average. Its competing phases and elements may have used any of our builds. Put on one zero, their energies agreed within 0.13 meV per atom in nine of ten, but about one magnetic run in fifty ended in another state."}, "notes": ["A learned potential took the relaxation's first steps, and DFT finished it. No distortion of lower symmetry was looked for, except any that an order of spins or orbitals brings, so the crystal may be unstable against one.", "The values with spin–orbit coupling rest on a further run, with no atom moved. All the others leave it out.", "The hull is built from a list of measured and predicted phases of these elements, in the same method. Most of those were relaxed by a learned potential and then loosely by DFT, which in a few left the potential's cell as it was.", "In our tests the cohesive energies of 22 transition metals missed by 0.4 eV per atom on average, and a compound carries its elements' errors in proportion.", "The states at the Fermi level are averaged over about 0.1 eV.", "A label such as Hf1 counts that element's sites, in the structure's order.", "Our list of phases has no other structure of this formula, so none was compared."], "values": {"formation_energy_eV_per_atom": -0.771, "energy_above_hull_meV_per_atom": 65, "cohesive_energy_eV_per_atom": 6.73, "band_gap_eV": 0.0, "states_at_fermi_level_per_eV_per_atom": 0.59, "unenhanced_sommerfeld_coefficient_mJ_per_K2_per_mol_of_atoms": 1.4, "density_g_per_cm3": 12.14, "volume_Å3_per_atom": 16.45, "magnetic_order": "none", "formation_energy_with_spin_orbit_eV_per_atom": -0.78, "band_gap_with_spin_orbit_eV": 0.0, "states_at_fermi_level_with_spin_orbit_per_eV_per_atom": 0.57, "dimensions_of_bonding": 3, "is_polar": false, "nearest_neighbours_Å": {"Hf–C": 2.27, "Hf–Au": 2.93, "Hf–Al": 2.99}, "neighbours": {"Hf1": "3 C at 2.27 Å, 3 Al at 2.99 Å and 9 Hf (3 at 3.16 and 6 at 3.27 Å)", "Hf2": "3 C at 2.28 Å, 3 Au at 2.93 Å and 9 Hf (3 at 3.16 and 6 at 3.27 Å)", "Au": "6 Hf at 2.93 Å and 6 Au at 3.27 Å [anticuboctahedron]", "Al": "6 Hf at 2.99 Å and 6 Al at 3.27 Å [anticuboctahedron]", "C": "6 Hf (3 at 2.27 and 3 at 2.28 Å) [CHf₆ octahedron]"}, "lowest_mixture_of_other_formulas": [{"formula": "Hf6AuC4", "space_group": "Cmcm", "share_of_atoms": 0.611, "formation_energy_eV_per_atom": -0.952, "structure_is_from": "Alexandria"}, {"formula": "Hf2AuAl3", "space_group": "R-3m", "share_of_atoms": 0.25, "formation_energy_eV_per_atom": -0.591, "structure_is_from": "the Materials Project"}, {"formula": "Hf3AuC", "space_group": "Cmcm", "share_of_atoms": 0.139, "formation_energy_eV_per_atom": -0.766, "structure_is_from": "OQMD"}], "energy_above_that_mixture_meV_per_atom": 65}, "structure": {"cell": {"a": 3.27, "c": 14.208}, "sites": [["Hf", "2g", 0, 0, 0.3365], ["Hf", "2h", "1/3", "2/3", 0.1581], ["Au", "1a", 0, 0, 0], ["Al", "1d", "1/3", "2/3", 0.5], ["C", "2i", "2/3", "1/3", 0.2482]], "relaxed_in": "r²SCAN", "before_relaxation": {"source": "a calculated one from the Open Quantum Materials Database", "space_group": "P-6m2", "cell": {"a": 3.274, "c": 14.295}, "sites": [["Hf", "2g", 0, 0, 0.337], ["Hf", "2h", "1/3", "2/3", 0.1593], ["Au", "1a", 0, 0, 0], ["Al", "1d", "1/3", "2/3", 0.5], ["C", "2i", "2/3", "1/3", 0.2488]]}}, "notes_on_the_results": {"notes": ["Through its 3 C, each Hf shares edges with 3 Hf, and corners with 9 Hf (Hf–C–Hf 92 to 179°). That count leaves out Au and Al.", "The formation energy is relative to hcp Hf, fcc Au, fcc Al and graphite.", "Weak moments appear on a coarse mesh of k-points, but not on the finest."]}, "run_times": {"relaxation_and_ground_state": ["The learned potential PET-MAD, first guess at the structure, which DFT may not use (8 atoms): 17 s on 4 vCPUs (AMD EPYC).", "r²SCAN single point, 6 runs (8 atoms): from 11 s (98 k-points, spin-polarised) to 58 s (900 k-points, spin-polarised) on 4 vCPUs (AMD EPYC), summing to 2.9 min.", "r²SCAN relaxation, 2 runs (8 atoms): 13 s (900 k-points, 4 steps) and 21 s (363 k-points, spin-polarised, 6 steps) on 16 vCPUs (AMD EPYC).", "r²SCAN single point with band energies (8 atoms, 432 k-points, bands at 150 k-points): 34 s on 4 vCPUs (AMD EPYC).", "r²SCAN single point with density of states (8 atoms, 162 k-points, 1,296-point k-mesh for the density of states): 23 s on 4 vCPUs (AMD EPYC).", "r²SCAN+SOC single point with density of states (8 atoms, 162 k-points, 1,296-point k-mesh for the density of states): 27 s on 16 vCPUs (AMD EPYC).", "Together these used 33 vCPU-minutes."]}}